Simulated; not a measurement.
{"formula": "MnNi5As", "space_group": "P4/mmm", "property": "orbital make-up of the electronic states", "method": {"name": "r²SCAN, with Löwdin's projections of the states", "program": "our DFT code", "known_error": "In our tests on 61 crystals, our DFT code and VASP agreed within 0.05 eV on a centre and 1 point on a share nine times in ten, but another choice of orbitals often changes a share by 10 to 60% of itself, and typically moves a centre by 0.1 eV, or by 0.3 for an early metal's d and 0.7 for a metal's p."}, "notes": ["Our DFT code projects the states on free atoms' orbitals, made orthogonal by Löwdin's method, and our own script averages over energy, so counts and shares are approximate.", "A shell's centre is the mean energy of the middle 80% of its filled states, over all its element's atoms, and its marks are the means around their 10% and 90% points. Its count includes its share of the bonds, so a formally empty shell has one too.", "Energies are from the Fermi level, and states are counted down to −12 eV, or −17 for As 4s and As 4p. A shell may have gaps between its marks, so its centre is a mean and needn't be a level. Weight in a distant band can pull a mark far out, and the centre too.", "Densities of states are of both spins, and are converged to about 5%, except beside narrow peaks and in dips. Those at the Fermi level are averaged over about 0.1 eV, so beside a steep edge they take in its tail.", "The rest of the states lies in shells that aren't named, such as most elements' outer s, or in no orbital, as between the atoms. Most metals' empty p shells aren't projected on, so their neighbours' counts and shares take in part of that weight.", "The remaining notes are on the crystal's structure and ground state.", "r²SCAN can give a metal moments that are too large, or that the real one lacks, and can choose the wrong order."], "values": {"filled_shells": {"Mn 3d": {"electrons_per_atom": 5.6, "centre_eV": -2.68, "lower_mark_eV": -4.3, "upper_mark_eV": -0.7}, "Ni 3d": {"electrons_per_atom": 8.9, "centre_eV": -1.95, "lower_mark_eV": -3.8, "upper_mark_eV": -0.7}, "As 4s": {"electrons_per_atom": 1.6, "centre_eV": -12.6, "lower_mark_eV": -13.5, "upper_mark_eV": -6.5}, "As 4p": {"electrons_per_atom": 3.8, "centre_eV": -5.2, "lower_mark_eV": -7.0, "upper_mark_eV": -2.0}}, "states_at_the_fermi_level_per_eV_per_atom": 0.67, "mean_states_per_eV_per_atom_in_ranges_from_the_fermi_level": {"−1.5 to 0 eV": 1.9, "−0.3 to 0 eV": 0.81, "0 to 0.3 eV": 0.44, "0 to 1.5 eV": 0.47}, "shares_at_the_fermi_level_percent": {"Ni 3d": 80, "Mn 3d": 6, "As 4p": 5, "As 4s": 1, "the rest": 8}, "states_at_the_fermi_level_per_eV_per_atom_of_its_element": {"Mn 3d": 0.26, "Ni 3d": 0.75, "As 4s": 0.035, "As 4p": 0.24}}, "structure": {"cell": {"a": 3.602, "c": 6.491}, "sites": [["Mn", "1a", 0, 0, 0], ["Ni", "1c", 0.5, 0.5, 0], ["Ni", "4i", 0, 0.5, 0.2728], ["As", "1d", 0.5, 0.5, 0.5]], "relaxed_in": "r²SCAN", "starting_structure": "a calculated one from the Alexandria database"}, "ground_state": {"method": "r²SCAN", "program": "our DFT code", "energy_above_hull_meV_per_atom": 45, "magnetic_order": "ferromagnetic"}, "notes_on_the_results": {"notes": ["Within 1.5 eV of the Fermi level the density of states, per eV and atom and averaged over about 0.1 eV, is highest (2.96) at −1.35 eV. It stays above half of that from −2.93 to −0.58 eV, which reaches beyond those 1.5 eV. Within 1.5 eV of the Fermi level it is lowest (0.27) at +0.35 eV."]}, "run_times": {"this_property": ["Our DFT code, r²SCAN single point with density of states (7 atoms, 600 k-points, 3,240-point k-mesh for the density of states, spin-polarised): 37 s on 16 vCPUs (AMD EPYC)."]}}